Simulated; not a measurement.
{"formula": "Ni3P", "space_group": "I-4", "property": "the elastic constants, and the bulk, shear and Young's moduli, in a hybrid", "method": {"name": "small strains in a hybrid, starting from the crystal as relaxed in HSEsol", "program": "dft", "run_in": "HSEsol", "in_general": "The crystal is strained slightly along each independent direction, in the hybrid that relaxed it and its own magnetic order. Each cell's atoms are relaxed on a coarse k-mesh, and r²SCAN's change of stress on a fine one corrects for that, except in a magnetic or correlated insulator, or where a strain nearly closes r²SCAN's gap. The moduli are Hill's means at 0 K. The DFT code relaxes the crystal and each strained cell's atoms, and gives the stresses. Our own scripts combine them and fit the constants.", "caveats": ["Those differ slightly, which adds to the error of any difference between the runs, and can by itself fail a check."]}, "caution": "Some of these results are doubtful; see the notes after them.", "values": {"bulk_modulus_in_GPa": 224, "shear_modulus_in_GPa": 81, "Young's_modulus_in_GPa": 216}, "structure": {"cell": {"a": 8.886, "c": 4.243}, "sites": [["Ni", "8g", 0.0314, 0.1342, 0.233], ["Ni", "8g", 0.0761, 0.61, 0.012], ["Ni", "8g", 0.1687, 0.7197, 0.5074], ["P", "8g", 0.0498, 0.2097, 0.7309]], "relaxed_in": "HSEsol", "starting_structure": "a measured one from the Crystallography Open Database"}, "notes_on_the_results": {"notes": ["The DFT code strained the relaxed crystal in HSEsol. Its largest moment is 0.77 μB. Its stresses are corrected for a coarse k-mesh by runs of r²SCAN. r²SCAN has next to no gap there, so that correction is rough. HSE06 is poor for d metals. In a magnetic alloy or element, HSEsol has several states of the d orbitals, and one of lower symmetry may lie below this one. In our tests in HSE06 one did in four of eight such metals, by 0.04 to 0.21 eV per atom.", "Elastic constants in GPa (atoms relaxed under strains of about 2%, x along a and y in the plane of a and b): C₁₁ = 314, C₁₂ = 189, C₁₃ = 167, C₃₃ = 340, C₄₄ = 83.8, C₆₆ = 90.2, C₁₆ = −2.8.", "A polycrystal, by Hill's mean: bulk modulus 224 GPa, shear modulus 80.5 GPa, Young's modulus 216 GPa, Poisson's ratio 0.34.", "With 45 k-points on the coarse mesh in place of 24, the bulk and shear moduli are 222 and 78.7 GPa, and single strains' stiffnesses move by up to 7%.", "Held at the hybrid's lattice and not its own, and with its atoms relaxed, r²SCAN gives a bulk modulus of 239 GPa and a shear modulus of 67.2 GPa."], "on_the_method": {"caveats": ["The DFT code strained the relaxed crystal in HSEsol. Its largest moment is 0.77 μB. Its stresses are corrected for a coarse k-mesh by runs of r²SCAN.", "With 45 k-points on the coarse mesh in place of 24, the bulk and shear moduli are 222 and 78.7 GPa, and single strains' stiffnesses move by up to 7%.", "r²SCAN has next to no gap there, so that correction is rough. HSE06 is poor for d metals. In a magnetic alloy or element, HSEsol has several states of the d orbitals, and one of lower symmetry may lie below this one. In our tests in HSE06 one did in four of eight such metals, by 0.04 to 0.21 eV per atom."]}}, "run_times": {"this_calculation": ["r²SCAN relaxation in a fixed cell for the elastic constants, 10 runs (16 atoms, 11×11×11 k-mesh, spin-polarised): from 8.9 min (6 steps) to 91 min (5 steps) on 16 vCPUs, summing to 6.0 h.", "HSEsol relaxation in a fixed cell for the elastic constants, 5 runs (16 atoms, 24 k-points, spin-polarised): from 12 min (6 steps) to 48 min (7 steps) on 16 vCPUs, summing to 2.7 h.", "r²SCAN single point for the elastic constants, 18 runs (16 atoms, spin-polarised): from 11 s (24 k-points) to 43 s (45 k-points) on 4 vCPUs (AMD EPYC), summing to 7.9 min.", "r²SCAN single point for the elastic constants, 10 runs (16 atoms, 11×11×11 k-mesh, spin-polarised): 3.3 to 27 min each on 16 vCPUs (AMD EPYC), summing to 2.1 h.", "HSEsol single point for the elastic constants, 4 runs (16 atoms, 45 k-points, spin-polarised): 17 to 82 min each on 16 vCPUs, summing to 3.4 h.", "Together these used 227 vCPU-hours."]}}